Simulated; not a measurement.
{"formula": "Sr2Al6O11", "space_group": "Pnnm", "property": "point defect", "of": {"defect": "Sr vacancy", "site": ["Sr", "4g", 0.0392, 0.1545, 0]}, "method": {"name": "r²SCAN supercell at one k-point, searched from several starting structures in PBEsol, corrected for its size, and set against HSE06's band edges, with the energies of the states that are stable or nearly so from a larger supercell of 304 atoms", "program": "VASP 6.6.1, with our DFT code for the band edges and the permittivity, and pydefect 0.10.1 for the correction", "known_error": "This sort of defect wasn't checked systematically, but donors' levels deeper than 0.1 eV were 0.4 eV from measured ones on average, and anion vacancies' 0.6 eV, and localised holes were up to 0.8 eV too deep; formation energies were 0.5 eV off for Schottky and Frenkel pairs, nearly all in halides, and a like calculation of neutral oxygen vacancies was 0.8 eV off; those tests had no larger supercell."}, "notes": ["An element's sites are numbered in the order in which the structure lists them. HSE06 often makes so wide a gap too narrow, by a few tenths of an eV or, in the widest, by over 2 eV, so levels may lie further from one edge or both than is given, and one just inside the true gap may be missed. The edges' error also passes into the formation energies of charged states, and of those with a shallow or localised carrier.", "The remaining notes are on the crystal's structure and ground state.", "The gap in r²SCAN is typically 20 to 30% too narrow, by our tests."], "caution": "Some of these results are doubtful; see the notes after them.", "values": {"host_band_gap_eV": 5.93, "stable_charges": [0, -1, -2], "further_charges_may_be_stable": true, "transition_levels": [{"charges": "0/-1", "above_valence_band_eV": null, "below_conduction_band_eV": null}, {"charges": "-1/-2", "above_valence_band_eV": 1.73, "below_conduction_band_eV": 4.2, "kind": "hole localised at the defect"}], "formation_energy_with_fermi_level_at_valence_band_top_eV": {"0": null, "-1": 4.94, "-2": 6.67}, "formation_energy_with_fermi_level_in_mid_gap_eV": 0.74, "growth_for_these_energies": {"favours_the_defect": "most", "chemical_potentials_from_elements_at_0_K_eV": {"Sr": -5.6}, "in_equilibrium_with": ["O₂ gas at 1000 K and 1 bar", "solid Sr₄Al₁₄O₂₅ from the Materials Project"]}, "opposite_growth": {"chemical_potentials_from_elements_at_0_K_eV": {"Sr": -0.95}, "in_equilibrium_with": ["solid SrAl₂O₄ from the Materials Project", "solid SrAl₄ from the Materials Project"], "adds_to_formation_energy_eV": 4.65}, "unpaired_electrons": {"-1": 1, "-2": 0}, "capture_of_a_carrier": {"charge_before": -1, "captures": "electron", "zero_phonon_line_eV": 4.2, "relaxation_energy_eV": 1.44, "mean_phonon_energy_meV": 73, "huang_rhys_factor": 19.8, "classical_barrier_to_nonradiative_capture_eV": 1.32, "emission_peak_if_radiative_eV": 2.76, "emission_width_at_300_K_eV": 0.81}}, "structure": {"cell": {"a": 4.883, "b": 21.936, "c": 8.404}, "sites": [["Sr", "4g", 0.0392, 0.1545, 0], ["Sr", "4g", 0.3818, 0.6386, 0], ["Al", "2a", 0, 0, 0], ["Al", "2c", 0, 0.5, 0], ["Al", "4e", 0, 0, 0.3331], ["Al", "8h", 0.0085, 0.4256, 0.321], ["Al", "8h", 0.1191, 0.286, 0.2054], ["O", "4g", 0.062, 0.2966, 0], ["O", "4g", 0.3294, 0.4551, 0], ["O", "4g", 0.3267, 0.0558, 0], ["O", "8h", 0.0033, 0.6537, 0.3187], ["O", "8h", 0.0246, 0.7843, 0.2629], ["O", "8h", 0.1504, 0.9513, 0.163], ["O", "8h", 0.1773, 0.5482, 0.1583]], "relaxed_in": "r²SCAN", "starting_structure": "a measured one from the Crystallography Open Database"}, "ground_state": {"method": "r²SCAN", "program": "our DFT code", "energy_above_hull_meV_per_atom": 0, "magnetic_order": "none"}, "notes_on_the_results": {"notes": ["Charges from +2 to −2 were calculated, in a supercell of 152 atoms whose images lie 9.7 Å apart. There, at one mean-value k-point, away from Γ, VASP relaxed 71 defect structures with PBEsol, and then, with r²SCAN, the best at each charge that the defect held. A relaxation stops, often at its first step in the second functional, once it is predicted to gain under 4 meV more in the first or 8 meV in the second, and that gain is counted. One that runs out of steps may have up to 50 meV left. The size correction (after Kumagai and Oba) uses a static permittivity of 9.9 to 11.2 by axis. Each of two sites of Sr had its own search through the charges. The numbers here are for the site Sr1, on which the defect costs least in r²SCAN, to within 0.1 eV, in mid-gap.", "Aligned by the mean electrostatic potential, HSE06's valence-band top lies 0.83 eV below r²SCAN's, and its conduction-band bottom 0.16 eV above r²SCAN's, whose gap is 4.95 eV with the supercell's settings. Unless it is said below, a deep level stays put while those edges move, so its depth changes by that edge's shift.", "With r²SCAN, VASP also relaxed the states that are stable or nearly so in a larger supercell, of 304 atoms whose images lie 12.9 Å apart, and corrected them likewise. That changed their energies by −0.04 eV at −1 with the hole trapped and −0.04 eV at −2. The results include those changes, while the structures, the relaxation that follows a capture and any other state's energy are the first cell's. Counting from the valence-band top, the first cell alone gave (0/−1) not settled; (−1/−2) at 1.73 eV.", "The level (0/−1) isn't given: a further hole may well be held like the one before it, but this method can't show how deeply. At the level (−1/−2) the hole is localised on a pair of O that were 2.59 Å apart. Its energy is taken from the orbital that it empties, in the distorted cell with that orbital filled, since r²SCAN would spread it out, and moves with the valence-band top from r²SCAN to HSE06. It isn't known whether the defect can turn positive.", "At a charge of −2, its 10 nearest O (at first 2.58 to 3.12 Å away) move about 0.15 Å outwards. At a charge of −1 the defect has the localised hole. It is shared by two O, which close from 2.59 to 2.32 Å and hold 50% and 40% of its orbital.", "At a charge of −1 the defect can capture an electron from the conduction-band bottom, which frees 4.20 eV. The atoms then move, by 2.7 amu^½ Å in mass-weighted distance, and give 1.44 eV to phonons, so the emission peaks at 2.76 eV. Of that relaxation, 0.20 eV is the correction for the cell's size, mostly for the ions' polarisation beyond it. The motion and its forces are only those within the cell. By the forces that set off that motion, the phonons' mean energy is 73 meV, and so the Huang–Rhys factor is 20. That makes the band 0.76 eV wide at half its height in the cold, and 0.81 eV at 300 K. The two states' parabolas cross 1.3 eV up, which is the classical barrier to capture without light. Any error in HSE06's gap passes into these energies. Stiff modes rule the phonons' mean energy, so the Huang–Rhys factor is a lower bound. In our tests in GaN, this method's emission peaks were 0.15 to 0.9 eV too low.", "At a charge of +2 at least one starting structure didn't settle, or rearranged the whole cell, and is left out. At a charge of 0 or above, the vacancy's holes can bond the anions around it in many ways. So further starting structures brought those anions together, or moved one towards the empty site. The most promising new structures, if any, were also relaxed in r²SCAN, and count where it finds them clearly lower. A still lower one isn't ruled out.", "The levels on the other site are only for information, and are from r²SCAN's energies in the first supercell, counted from HSE06's valence-band top. On Sr2 it costs 0.40 eV more in mid-gap, and has (+2/−1) unsettled at 0.34 eV; (−1/−2) at 1.49 eV, though that isn't settled. On Sr2 the levels aren't settled, since at a charge of +1 and 0 a run didn't finish or didn't settle. Another site is within 0.1 eV of the cheapest somewhere in the gap, and its deepest level may differ from the reported site's by over 0.25 eV, so the real crystal may have both sites' levels. So a lower state on another site may have been missed.", "These further numbers aren't settled. By r²SCAN's own states, at 0, −1 and −2, without the trapped one, (0/−1) lies 0.19 eV above the valence-band top. A carrier in a wide orbital is counted from its band edge there, and moves with it from r²SCAN to HSE06. The energy of so spread a hole depends on the cell. At its one k-point, the perfect crystal's highest filled level lies 0.05 eV below the valence-band top.", "By this method a hole also traps itself in the perfect crystal, by 1.22 eV, so no more than the rest of its depth binds it to the defect.", "These numbers aren't settled, and are only for information. With the Fermi level at the valence-band top, the formation energy came out at 4.72 eV or less at a charge of 0. A bound isn't a run's energy, but that of the next charge with a weakly bound carrier added.", "O₂ is taken as no richer than at 1000 K and 1 bar, and all else is at 0 K. With the Fermi level less than 2.60 eV below the conduction-band bottom its energy is below zero, so it would form until it had pushed the Fermi level back."]}, "run_times": {"this_property": ["Our DFT code, r²SCAN single point (76 atoms, 12 k-points): 35 s on 4 vCPUs (Intel Xeon 6975P-C).", "Our DFT code, HSE06 single point with band energies (76 atoms, 8 k-points, bands at 4 k-points): 5.3 min on 32 vCPUs (AMD EPYC).", "Our DFT code, r²SCAN single point with band energies (76 atoms, 24 k-points, bands at 4 k-points): 20 s on 16 vCPUs (AMD EPYC).", "Our DFT code, r²SCAN DFPT Γ-point phonons, permittivity and Born charges with their ground state (76 atoms, 12 k-points, further k-points of its own for the field's response): 8.7 min on 16 vCPUs (AMD EPYC).", "pydefect, finite-size charge corrections, 51 runs: 2 to 7 s each on 4 vCPUs, summing to 3.1 min.", "Its runs, timed or not, include those on the perfect crystal, and any on an element, but not those behind its hull of competing phases."]}}